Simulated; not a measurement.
{"formula": "Eu(BH4)2", "space_group": "Fdd2", "property": "relaxed structure and formation energy", "method": {"name": "r²SCAN", "program": "dft", "known_error": "On compounds other than oxides and halides in our tests, it missed measured formation enthalpies by 0.06 eV per atom and volumes by 1.6% on average. Its competing phases and elements may have used any of our builds. Put on one zero, their energies agreed within 0.13 meV per atom in nine of ten, but about one magnetic run in fifty ended in another state."}, "notes": ["A learned potential took the relaxation's first steps, and DFT finished it. No distortion of lower symmetry was looked for, except any that an order of spins or orbitals brings, so the crystal may be unstable against one.", "The hull is built from a list of measured and predicted phases of these elements, in the same method. Most of those were relaxed by a learned potential and then loosely by DFT, which in a few left the potential's cell as it was.", "The formation energy leaves out zero-point energy, which matters with so much hydrogen.", "A label such as H1 counts that element's sites, in the structure's order.", "r²SCAN can make the volume of a compound of divalent Eu 5% too small.", "r²SCAN can choose the wrong magnetic order, or give one to a crystal that really has none."], "structure": {"cell": {"a": 7.744, "b": 13.312, "c": 8.937}, "sites": [["Eu", "8a", 0, 0, 0], ["B", "16b", 0.0084, 0.2273, 0.9924], ["H", "16b", 0.0019, 0.2089, 0.5892], ["H", "16b", 0.0302, 0.267, 0.8711], ["H", "16b", 0.1164, 0.422, 0.2612], ["H", "16b", 0.1244, 0.0726, 0.247]], "relaxed_in": "r²SCAN", "before_relaxation": {"source": "a guess, made by putting other elements into another crystal's structure, and relaxing or resizing it with learned potentials", "space_group": "Fdd2", "cell": {"a": 7.776, "b": 13.209, "c": 8.818}, "sites": [["Eu", "8a", 0, 0, 0], ["B", "16b", 0.0029, 0.2297, 0.9961], ["H", "16b", 0.0133, 0.2139, 0.6043], ["H", "16b", 0.0223, 0.2789, 0.8806], ["H", "16b", 0.119, 0.4253, 0.2571], ["H", "16b", 0.1223, 0.0732, 0.2423]]}}, "values": {"formation_energy_eV_per_atom": -0.407, "energy_above_hull_meV_per_atom": 0, "cohesive_energy_eV_per_atom": 3.43, "band_gap_eV": 0.9, "gap_is_direct": true, "least_direct_gap_eV": 0.9, "density_g_per_cm3": 2.62, "volume_Å3_per_atom": 10.47, "magnetic_order": "ferromagnetic", "kind_of_order_is_decided_in_this_method": true, "net_moment_μB_per_formula_unit": 7.0, "dimensions_of_bonding": 3, "is_polar": true, "nearest_neighbours_Å": {"B–H": 1.22, "Eu–H": 2.44}, "neighbours": {"Eu": "12 H at 2.44 to 2.60 Å", "B": "4 H (2 at 1.22 and 2 at 1.23 Å)", "H1": "1 B at 1.22 Å and 1 Eu at 2.48 Å", "H2": "1 B at 1.22 Å and 1 Eu at 2.44 Å", "H3": "1 B at 1.23 Å and 2 Eu at 2.51 and 2.54 Å", "H4": "1 B at 1.23 Å and 2 Eu at 2.55 and 2.60 Å"}, "lowest_mixture_of_other_formulas": [{"formula": "EuB2H6", "space_group": "C2/m", "share_of_atoms": 0.818, "formation_energy_eV_per_atom": -0.425, "structure_is_from": "Alexandria"}, {"formula": "H2", "share_of_atoms": 0.182}], "energy_above_that_mixture_meV_per_atom": -60}, "notes_on_the_results": {"notes": ["Through its 12 H, Eu shares edges with 4 Eu and 6 B. Through its 4 H, B shares edges with 3 Eu.", "The formation energy is relative to distorted bcc Eu (antiferromagnetic in r²SCAN), α-rhombohedral B and H₂ molecules.", "Another structure of this formula, one built by analogy with a form of CaB₂H₈, in space group C2/c, lies 2 meV per atom below the crystal, which counts as a tie, and its volume is about 2% smaller.", "Another structure of this formula, one from the Materials Project in space group Pbcn, lies 4 meV per atom above the crystal, which counts as a tie, and its volume is about 9% smaller.", "The band gap is direct, at Γ. Both edges of the gap belong to the majority spin. r²SCAN puts europium's filled 4f states too high, so the real gap may be much wider than r²SCAN's."]}, "run_times": {"relaxation_and_ground_state": ["The learned potential PET-OMat, first guess at the structure, which DFT may not use (22 atoms): 7 s on 4 vCPUs (AMD EPYC).", "r²SCAN single point (22 atoms, 45 k-points, spin-polarised): 26 s on 4 vCPUs (Intel Xeon).", "r²SCAN single point, 13 runs (spin-polarised): from 4 s (22 atoms, 96 k-points, light settings) to 3.0 min (88 atoms, 64 k-points) on 16 vCPUs, summing to 8.1 min.", "r²SCAN relaxation (22 atoms, 96 k-points, spin-polarised, 10 steps): 30 s on 16 vCPUs (Intel Xeon).", "r²SCAN single point with band energies, 2 runs (22 atoms, 256 k-points, spin-polarised): 14 s (bands at 4 k-points) and 40 s (bands at 97 k-points) on 16 vCPUs (Intel Xeon).", "Together these used 2.6 vCPU-hours."]}}